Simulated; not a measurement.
{"formula": "Ca2LaRh9", "space_group": "R-3m", "property": "plasma frequency and Fermi velocity", "method": {"name": "r²SCAN", "program": "Our DFT code and BoltzTraP2 26.3.1", "known_error": "In our tests on 28 metals, its plasma frequencies missed the measured ones by 13% in the median and were mostly too high, most of all in the magnets Fe and FeSn, at 1.7 and 2.6 times the measured."}, "notes": ["BoltzTraP2 interpolated the bands from 1943 irreducible k-points. The sums over the Fermi surface are at 300 K, without spin–orbit coupling. The plasma frequency is Drude's, unscreened. All electrons are taken to have one mean free path λ, which isn't calculated. Correlations that make electrons heavier are left out."], "values": {"plasma_frequency_eV": 3.39, "rms_fermi_velocity_1e5_m_per_s": 2.88, "resistivity_times_mean_free_path_1e-16_ohm_m2": 14.1, "lowest_plasma_frequency_eV": 2.36, "highest_plasma_frequency_eV": 3.81, "resistivity_times_mean_free_path_along_best_axis_1e-16_ohm_m2": 11.9, "resistivity_times_mean_free_path_along_worst_axis_1e-16_ohm_m2": 22.3}, "structure": {"cell": {"a": 5.28, "c": 26.071}, "sites": [["Ca", "6c", 0, 0, 0.1411], ["La", "3a", 0, 0, 0], ["Rh", "3b", 0, 0, 0.5], ["Rh", "6c", 0, 0, 0.3324], ["Rh", "18h", 0.1654, 0.8346, 0.4153]], "relaxed_in": "r²SCAN", "starting_structure": "a calculated one from the Alexandria database"}, "ground_state": {"method": "r²SCAN", "program": "our DFT code", "energy_above_hull_meV_per_atom": 17, "magnetic_order": "none"}, "repeats": [{"of": "a sum over the Fermi surface", "report": ["Fermi surface at 300 K, on the structure that our DFT code relaxed, by BoltzTraP2 on VASP's bands in r²SCAN without spin–orbit coupling.", "The plasma frequency is 3.80 eV in the ab plane and 2.35 along c, with a root mean square of 3.39. The root-mean-square velocity is 2.87 × 10⁵ m/s. On its own k-mesh and at 300 K, this sum has 0.93 states per eV and atom at the Fermi level.", "With one mean free path for all electrons, the resistivity times that path is 11.9 × 10⁻¹⁶ Ω m² in the ab plane and 22.4 along c, with a harmonic mean of 14.1.", "Each run chooses its own uniform k-mesh, which here has 21,952 points, so part of any difference from another run may be the mesh's."], "run_times": {"this_calculation": ["BoltzTraP2, band interpolation and Boltzmann transport, 5 runs (12 atoms, 11 bands): from 3 s (48 irreducible k-points) to 25 s (1,943 irreducible k-points) on 4 vCPUs, summing to 44 s."]}}], "notes_on_the_results": {"notes": ["The plasma frequency is 3.81 eV in the ab plane and 2.36 along c, with a root mean square of 3.39. On their own k-mesh, these sums have 0.93 states per eV and atom at the Fermi level.", "The resistivity times λ is 11.9 × 10⁻¹⁶ Ω m² in the ab plane and 22.3 along c, with a harmonic mean of 14.1."]}, "run_times": {"this_property": ["Our DFT code, r²SCAN single point with band energies (12 atoms, 256 k-points, bands at 48 k-points): 30 s on 4 vCPUs (AMD EPYC).", "Our DFT code, r²SCAN single point with band energies, 10 runs (12 atoms, 256 k-points): from 13 s (bands at 132 k-points) to 32 s (bands at 320 k-points) on 16 vCPUs, summing to 3.7 min.", "BoltzTraP2, band interpolation and Boltzmann transport, 5 runs (12 atoms, 11 bands): from 4 s (48 irreducible k-points) to 28 s (1,943 irreducible k-points) on 4 vCPUs (AMD EPYC), summing to 52 s.", "Together these used 64 vCPU-minutes."]}}